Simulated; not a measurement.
{"material": "amorphous Zr₆₀Ta₃₄Si₆", "nominal_atomic_percent": {"Si": 6.0, "Ta": 34.0, "Zr": 60.0}, "how_its_cells_were_made": "The learned potential PET-MAD-S 1.6 cooled 6 melts of about 100 atoms (starting temperature 2500 to 2900 K) at 28 to 32 K/ps, with its pressure corrected to DFT's, to 45% of their starting temperature, and then to 300 K in a few ps. VASP, in r²SCAN at one k-point, without spin, then relaxed each glass's atoms and volume at 0 K. So fast a quench leaves more disorder than a real glass has, and the composition may really crystallise or unmix.", "cell": "Number 2 of 6. One cell's values scatter about the glass's.", "atoms_in_the_cell": {"Si": 6, "Ta": 34, "Zr": 60}, "structure": {"method": "A learned potential's quench, relaxed in r²SCAN by VASP.", "cubic_cell_side_angstrom": 12.817, "positions_angstrom": {"Si": [[6.79, 8.8, 7.51], [12.46, 5.25, 7.05], [0.51, 11.96, 1.32], [3.53, 2.31, 4.3], [6.21, 5.2, 4.75], [9.83, 11.31, 8.04]], "Ta": [[4.87, 10.32, 2.67], [4.02, 12.8, 3.51], [8.9, 12.37, 0.66], [1.33, 4.53, 1.98], [6.58, 9.48, 10.06], [10.12, 8.1, 3.41], [11.37, 11.68, 12.44], [1.13, 11.53, 11.31], [7.53, 7.45, 3.84], [8.06, 6.63, 6.48], [6.56, 5.2, 2.23], [8.12, 1.44, 5.99], [5.67, 3.1, 0.54], [10.43, 12.65, 5.87], [6.69, 12.18, 4.55], [5.66, 3.92, 10.32], [1.75, 8.8, 10.46], [5.28, 1.24, 6.25], [10.15, 4.58, 11.74], [4.09, 2.58, 8.56], [11.21, 0.82, 1.69], [8.91, 0.43, 3.39], [12.34, 1.89, 6.9], [5.95, 9.51, 5.18], [3.85, 4.76, 3.35], [11.54, 10.11, 6.56], [6.32, 12.17, 10.63], [5.18, 6.87, 6.37], [6.61, 1.43, 8.83], [10.62, 7.11, 6.04], [3.96, 5.56, 8.51], [1.99, 10.54, 3.03], [3.98, 4.05, 6.07], [1.71, 3.82, 7.86]], "Zr": [[0.23, 9.39, 0.59], [6.58, 7.8, 0.8], [4.68, 7.48, 3.52], [3.84, 10.6, 10.82], [1.63, 6.79, 12.55], [12.02, 6.67, 1.44], [8.87, 4.64, 4.13], [4.26, 1.21, 11.28], [4.03, 8.82, 8.24], [12.67, 8.69, 4.24], [0.79, 1.45, 12.72], [2.34, 1.26, 6.53], [10.1, 3.87, 6.61], [2.84, 3.9, 11.04], [11.45, 3.57, 1.62], [0.11, 4.32, 12.04], [4.57, 7.26, 11.01], [7.9, 10.22, 2.67], [11.94, 12.71, 9.17], [1.16, 3.65, 4.88], [3.4, 8.99, 0.52], [8.5, 2.8, 1.43], [1.13, 6.06, 9.48], [6.18, 0.28, 1.49], [9.46, 1.19, 8.55], [11.97, 5.57, 4.12], [4.03, 5.55, 0.66], [9.36, 8.73, 8.45], [3.19, 12.13, 0.8], [6.72, 6.57, 9.09], [3.35, 2.38, 1.54], [4.2, 12.41, 8.57], [1.88, 7.29, 2.8], [9.71, 9.39, 0.39], [7.08, 11.55, 7.59], [2.13, 6.3, 6.0], [8.71, 7.52, 11.15], [6.47, 10.49, 0.02], [9.18, 6.19, 1.3], [10.6, 1.63, 11.69], [8.5, 3.92, 9.53], [3.88, 11.38, 5.85], [1.17, 0.96, 3.19], [10.38, 6.07, 8.77], [6.65, 3.94, 7.16], [11.13, 2.16, 4.26], [7.55, 1.8, 11.6], [2.49, 9.05, 5.55], [7.24, 5.08, 12.17], [11.87, 3.41, 9.35], [9.0, 11.43, 10.6], [0.64, 11.82, 5.47], [6.26, 2.56, 3.79], [11.77, 9.86, 10.07], [8.88, 9.91, 5.54], [11.72, 7.18, 11.27], [1.59, 1.37, 9.72], [0.14, 8.07, 7.72], [11.19, 11.12, 2.99], [1.46, 10.88, 8.34]]}}, "density": {"method": "The volume that VASP's r²SCAN gave after the learned potential's quench.", "known_error": "Against 31 measured amorphous metals it was 3% high on average, and its root-mean-square error in a change was 9%.", "g_per_cm3": 9.3}, "resistivity": {"method": "Calculated by the Kubo–Greenwood formula, in r²SCAN without spin, by our plane-wave PAW DFT code, at 500 eV on a shifted 3×3×3 mesh. The formula's delta function is broadened to a half-width of 0.1 eV at 1/e of its height. The conductivity is averaged over the axes. The structure is VASP's relaxed one, with no thermal motion, so the temperature enters only by the Fermi function. Spin–orbit coupling, localisation beyond the cell, and a real sample's impurities, voids and surfaces are left out.", "known_error": "It narrowly missed our bar on 93 measured amorphous metals with under 40% of Mn, Fe and Co. It was about 10% low on average, and the root-mean-square error of the logarithm was 26% (32% among films), against 53% for one constant. By a split made afterwards, the 71 that are based on transition metals give 21% against 28%, with 83% of clearly different pairs in the right order, where our bar is 85%. All ten that measure over 300 µΩ cm came out at 0.4 to 0.7 of that. Only one of the 93 held nitrogen, and none was a boride or phosphide of an early transition metal.", "at_300_k_microohm_cm": 140.0, "at_other_broadenings_microohm_cm": {"0.05 eV": 146.0, "0.2 eV": 138.0, "0.4 eV": 136.0}, "notes_on_the_results": {"cautions": ["Among the checked alloys that were calculated at 100 to 200 µΩ cm, one constant did as well as this method (22%), so a small difference from another such alloy may not be real."]}}, "density_of_states": {"method": "Our sums over the same levels, in r²SCAN without spin, by our plane-wave PAW DFT code, each broadened by exp(−x²/s²) with s = 0.15 eV, and counting both spins.", "known_error": "It wasn't checked against measurements. A measured Sommerfeld coefficient is larger than the bare one, by the electrons' coupling to vibrations and spins.", "at_the_fermi_level_per_ev_and_atom": 1.1}, "run_times": ["r²SCAN ground state and Kubo–Greenwood sums in our DFT code (100 atoms): 407 s on 16 vCPUs (AMD EPYC)."]}